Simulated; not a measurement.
{"formula": "InP", "space_group": "F-43m", "property": "the cohesive energy, and the share of it that comes from correlation", "method": {"name": "AFQMC on cohesion, starting from the crystal as relaxed in r²SCAN+rVV10", "program": "Our DFT code; VASP 6.6.1", "as_run": ["Our DFT code calculated the energy by auxiliary-field quantum Monte Carlo (AFQMC) for the structure that r²SCAN+rVV10 relaxed, in a supercell of 8 atoms at one k-point, with a basis made from PBEsol's orbitals. VASP carried it to the infinite crystal by the random-phase approximation (RPA) on Hartree–Fock orbitals."], "by_quantity": ["cohesive energy: AFQMC"], "in_general": "Auxiliary-field quantum Monte Carlo (AFQMC), without a constraint, in a supercell of up to 168 electrons, carried to the infinite crystal by Hartree–Fock and the random-phase approximation (RPA). It leaves out vibrations and spin–orbit coupling. Our DFT code does the random walk, with harder atomic datasets than a ground state's, at their own cutoff. VASP gives Hartree–Fock and the RPA. Our own scripts choose the supercells, extrapolate in the basis and the k-mesh, and add the parts.", "caveats": ["The error is judged from tests against measurements, the walk's noise and the supercell's shape."]}, "notes": ["Our DFT code calculated the energy by auxiliary-field quantum Monte Carlo (AFQMC) for the structure that r²SCAN+rVV10 relaxed, in a supercell of 8 atoms at one k-point, with a basis made from PBEsol's orbitals. VASP carried it to the infinite crystal by the random-phase approximation (RPA) on Hartree–Fock orbitals.", "All of these leave out spin–orbit coupling, which lowers a free atom of In. That would make a measured cohesive energy lower by up to 0.10 eV per atom, which the error doesn't include.", "The error is judged from tests against measurements, the walk's noise and the supercell's shape. Much of it cancels between two forms of one formula, whose corrections have differed by about 0.02 eV per atom in our runs. The walk had 234 orbitals, and was carried to a complete basis by walking with more for each electron in a cell of 2 atoms."], "caution": "Some of these results are doubtful; see the notes after them.", "values": {"cohesive_energy_by_AFQMC_in_eV_per_atom": 3.39, "correction_by_AFQMC_to_the_cohesive_energy_in_eV_per_atom": -0.06, "share_of_the_cohesive_energy_that_comes_from_correlation_in_%": 48}, "structure": {"cell": {"a": 5.886}, "sites": [["In", "4a", 0, 0, 0], ["P", "4c", 0.25, 0.25, 0.25]], "relaxed_in": "r²SCAN+rVV10", "starting_structure": "a measured one from the Crystallography Open Database"}, "notes_on_the_results": {"notes": ["Cohesive energy by AFQMC: 3.39 ± 0.10 eV per atom, from free atoms that are calculated in the same way, without zero-point motion.", "r²SCAN+rVV10 itself gives 3.45 eV per atom, so the correction by AFQMC is −0.06 ± 0.10.", "That correction is no more than its error, so it doesn't settle whether the two methods disagree.", "On the same structure, Hartree–Fock gives 1.76 eV per atom, and with the RPA's correlation on its orbitals it gives 2.99. The walk adds 0.40 to that, since the RPA overstates the free atoms' correlation more than the crystal's. So correlation gives 48 ± 1% of the cohesive energy."], "on_the_method": {"uncertainty_of_the_calculation": {"cohesive energy": "0.1 eV per atom"}}}, "run_times": {"this_calculation": ["Our DFT code, PBEsol ground state (2 atoms, 80 k-points): 1 s on 4 vCPUs (Intel Xeon).", "Our DFT code, free-projection AFQMC energy with its PBEsol orbitals (8 atoms, 1 k-point, 72 correlated electrons, 234 orbitals, statistical error of 1.0 meV per atom): 12 min on 32 vCPUs (Intel Xeon).", "Our DFT code, free-projection AFQMC energy with its PBEsol orbitals, 3 runs (2 atoms, 1 k-point, 18 correlated electrons): from 18 s (59 orbitals, statistical error of 1.4 meV per atom) to 4.0 min (207 orbitals, statistical error of 1.9 meV per atom) on 16 vCPUs (Intel Xeon), summing to 5.2 min."]}}